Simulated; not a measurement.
{"material": "amorphous Be₀.₈Sr₀.₂O₁ on 4H-SiC", "family": "amorphous insulators on GaN and silicon carbide", "design": {"channel": "4H-SiC", "host": "Be", "guest": "Sr", "share": 0.2, "nitrogen": 0}, "what": "one periodic stack of amorphous Be₀.₈Sr₀.₂O₁ and 4H-SiC(0001), with two interfaces", "formula": "Be52Sr13C120H24O77Si120", "method": "Quenched from the melt with the learned potential PET-MAD, and partly relaxed in r²SCAN with the channel's inner planes held. The barriers use this stack's line-up, HSE06 edges for the channel, and dielectric-dependent PBE0 edges for the vibrating glass. The channel is two mirrored halves, whose backs are capped with hydrogen and face each other across a gap.", "check_against_measurements": {"summary": "Barriers for holes were compared with 18 photoemission values from three groups, mostly of simple oxides on GaN. A change of insulator within one group's values was 0.63 eV off, against 1.03 eV for predicting no change, but among the metal oxides alone it was hardly better than predicting no change. Barriers for electrons failed the same check (1.6 eV off, no better than no change), and oxynitrides, the interface's own dipole and the other properties are unchecked.", "properties": {"barrier for holes": {"bar": "missed, with an error in a change of 0.63 eV, where 0.5 was allowed and predicting no change gives 1.03", "least_change_taken_as_resolved": "0.65 eV"}}, "failed": {"barrier for electrons": "an error in a change of 1.63 eV, against a bar of 0.50 and 1.60 for predicting no change"}}, "known_limit": "Against 12 measured cases on GaN and SiC, ten of this method's conduction edges were within about 0.8 eV, as often high as low. MgO's was about 3 eV too low, and that of an oxide of Al and Ti 1.5 eV too high. So a change in the barrier for electrons between insulators was no better than predicting none.", "caveats": ["By our own rule, a cell is partly crystallised if its cations' strongest Bragg peak is over half a perfect crystal's. Glassy ones have 0.15 to 0.4 of it, and some lie between.", "The hybrid's gaps of these glasses can miss those of real films by about 2 eV either way. Silica's is 9.9 eV against a measured 8.9 (Afanas'ev and Stesmans, 2000), and MgO's barriers on GaN are 2.3 eV for holes and 0.1 for electrons, against a measured 1.2 and 2.8 (Supardan and colleagues, 2019)."], "quench_ps": 14.7, "partly_crystallised": false, "strongest_bragg_peak_of_the_cations": 0.184, "barriers_ev": {"electrons": 1.545, "holes": 2.501}, "r2scan_gap_at_one_k_point_ev": 2.606, "largest_force_left_ev_angstrom": 0.058, "structure_from_learned_potential": {"lattice_angstrom": [[9.228, 5.328, 0.0], [-9.228, 5.328, 0.0], [0.0, 0.0, 45.706]], "sites_fractional": [["Si", 0.996, 0.4985, 0.5976], ["Si", 0.1667, 0.8361, 0.5989], ["Si", 0.0024, 0.0002, 0.6], ["Si", 0.1671, 0.3345, 0.5986], ["Si", 0.3321, 0.6722, 0.5986], ["Si", 0.3297, 0.1633, 0.5984], ["Si", 0.4957, 0.4954, 0.6005], ["Si", 0.6621, 0.8324, 0.6013], ["Si", 0.5027, 0.0003, 0.5992], ["Si", 0.6667, 0.3383, 0.5998], ["Si", 0.8336, 0.667, 0.5994], ["Si", 0.8368, 0.1707, 0.6013], ["C", 0.1636, 0.6677, 0.5857], ["C", 0.3345, 0.0002, 0.5856], ["C", 0.1659, 0.1669, 0.5851], ["C", 0.3345, 0.5038, 0.5864], ["C", 0.5004, 0.8342, 0.5849], ["C", 0.4975, 0.3314, 0.586], ["C", 0.664, 0.6652, 0.5875], ["C", 0.8326, 0.9997, 0.5879], ["C", 0.6689, 0.1708, 0.5871], ["C", 0.8314, 0.5007, 0.5847], ["C", 0.9998, 0.8336, 0.5856], ["C", 0.0012, 0.3346, 0.5853], ["Si", 0.166, 0.667, 0.5442], ["Si", 0.3336, 0.0001, 0.5443], ["Si", 0.1661, 0.1664, 0.5442], ["Si", 0.334, 0.501, 0.5446], ["Si", 0.5005, 0.8335, 0.5442], ["Si", 0.4996, 0.333, 0.5445], ["Si", 0.6658, 0.6664, 0.5452], ["Si", 0.833, 0.9999, 0.5454], ["Si", 0.6673, 0.1676, 0.545], ["Si", 0.8327, 0.4999, 0.544], ["Si", 0.9999, 0.8333, 0.5444], ["Si", 1.0, 0.3331, 0.5442], ["C", 0.1667, 0.5, 0.5308], ["C", 0.3333, 0.8333, 0.5308], ["C", 0.1667, 1.0, 0.5308], ["C", 0.3333, 0.3333, 0.5308], ["C", 0.5, 0.6667, 0.5308], ["C", 0.5, 0.1667, 0.5308], ["C", 0.6667, 0.5, 0.5308], ["C", 0.8333, 0.8333, 0.5308], ["C", 0.6667, 1.0, 0.5308], ["C", 0.8333, 0.3333, 0.5308], ["C", 0.0, 0.6667, 0.5308], ["C", 0.0, 0.1667, 0.5308], ["Si", 0.1667, 0.5, 0.4894], ["Si", 0.3333, 0.8333, 0.4894], ["Si", 0.1667, 1.0, 0.4894], ["Si", 0.3333, 0.3333, 0.4894], ["Si", 0.5, 0.6667, 0.4894], ["Si", 0.5, 0.1667, 0.4894], ["Si", 0.6667, 0.5, 0.4894], ["Si", 0.8333, 0.8333, 0.4894], ["Si", 0.6667, 1.0, 0.4894], ["Si", 0.8333, 0.3333, 0.4894], ["Si", 0.0, 0.6667, 0.4894], ["Si", 0.0, 0.1667, 0.4894], ["C", 0.1667, 0.6667, 0.4756], ["C", 0.3333, 0.0, 0.4756], ["C", 0.1667, 0.1667, 0.4756], ["C", 0.3333, 0.5, 0.4756], ["C", 0.5, 0.8333, 0.4756], ["C", 0.5, 0.3333, 0.4756], ["C", 0.6667, 0.6667, 0.4756], ["C", 0.8333, 0.0, 0.4756], ["C", 0.6667, 0.1667, 0.4756], ["C", 0.8333, 0.5, 0.4756], ["C", 0.0, 0.8333, 0.4756], ["C", 0.0, 0.3333, 0.4756], ["Si", 0.1667, 0.6667, 0.4343], ["Si", 0.3333, 0.0, 0.4343], ["Si", 0.1667, 0.1667, 0.4343], ["Si", 0.3333, 0.5, 0.4343], ["Si", 0.5, 0.8333, 0.4343], ["Si", 0.5, 0.3333, 0.4343], ["Si", 0.6667, 0.6667, 0.4343], ["Si", 0.8333, 0.0, 0.4343], ["Si", 0.6667, 0.1667, 0.4343], ["Si", 0.8333, 0.5, 0.4343], ["Si", 0.0, 0.8333, 0.4343], ["Si", 0.0, 0.3333, 0.4343], ["C", 1.0, 0.5, 0.4207], ["C", 0.1667, 0.8333, 0.4207], ["C", 0.0, 0.0, 0.4207], ["C", 0.1667, 0.3333, 0.4207], ["C", 0.3333, 0.6667, 0.4207], ["C", 0.3333, 0.1667, 0.4207], ["C", 0.5, 0.5, 0.4207], ["C", 0.6667, 0.8333, 0.4207], ["C", 0.5, 1.0, 0.4207], ["C", 0.6667, 0.3333, 0.4207], ["C", 0.8333, 0.6667, 0.4207], ["C", 0.8333, 0.1667, 0.4207], ["Si", 1.0, 0.5, 0.3792], ["Si", 0.1667, 0.8333, 0.3792], ["Si", 0.0, 0.0, 0.3792], ["Si", 0.1667, 0.3333, 0.3792], ["Si", 0.3333, 0.6667, 0.3792], ["Si", 0.3333, 0.1667, 0.3792], ["Si", 0.5, 0.5, 0.3792], ["Si", 0.6667, 0.8333, 0.3792], ["Si", 0.5, 1.0, 0.3792], ["Si", 0.6667, 0.3333, 0.3792], ["Si", 0.8333, 0.6667, 0.3792], ["Si", 0.8333, 0.1667, 0.3792], ["C", 0.1667, 0.6667, 0.3654], ["C", 0.3333, 0.0, 0.3654], ["C", 0.1667, 0.1667, 0.3654], ["C", 0.3333, 0.5, 0.3654], ["C", 0.5, 0.8333, 0.3654], ["C", 0.5, 0.3333, 0.3654], ["C", 0.6667, 0.6667, 0.3654], ["C", 0.8333, 0.0, 0.3654], ["C", 0.6667, 0.1667, 0.3654], ["C", 0.8333, 0.5, 0.3654], ["C", 0.0, 0.8333, 0.3654], ["C", 0.0, 0.3333, 0.3654], ["H", 0.1667, 0.6667, 0.342], ["H", 0.3333, 0.0, 0.342], ["H", 0.1667, 0.1667, 0.342], ["H", 0.3333, 0.5, 0.342], ["H", 0.5, 0.8333, 0.342], ["H", 0.5, 0.3333, 0.342], ["H", 0.6667, 0.6667, 0.342], ["H", 0.8333, 0.0, 0.342], ["H", 0.6667, 0.1667, 0.342], ["H", 0.8333, 0.5, 0.342], ["H", 0.0, 0.8333, 0.342], ["H", 0.0, 0.3333, 0.342], ["Si", 0.007, 0.5076, 0.0001], ["Si", 0.1753, 0.8369, 0.9997], ["Si", 0.0041, 0.0084, 0.0008], ["Si", 0.1735, 0.3349, 0.9989], ["Si", 0.3347, 0.6647, 0.0006], ["Si", 0.3319, 0.1652, 0.0004], ["Si", 0.5002, 0.5044, 0.9989], ["Si", 0.679, 0.8389, 0.9982], ["Si", 0.5, 0.0041, 0.0006], ["Si", 0.6695, 0.3317, 0.9973], ["Si", 0.8341, 0.6671, 0.0005], ["Si", 0.8297, 0.1661, 0.001], ["C", 0.1723, 0.6713, 0.0149], ["C", 0.3352, 0.0025, 0.0148], ["C", 0.1703, 0.1701, 0.0146], ["C", 0.335, 0.5004, 0.0144], ["C", 0.5058, 0.836, 0.0112], ["C", 0.5027, 0.3354, 0.0113], ["C", 0.6678, 0.669, 0.0134], ["C", 0.8364, 0.0032, 0.0147], ["C", 0.6664, 0.1691, 0.0144], ["C", 0.8341, 0.4992, 0.0128], ["C", 0.0045, 0.8371, 0.0122], ["C", 0.0029, 0.3348, 0.0118], ["Si", 0.1676, 0.6676, 0.0554], ["Si", 0.3334, 0.0003, 0.0555], ["Si", 0.1673, 0.1675, 0.0554], ["Si", 0.3334, 0.4997, 0.0552], ["Si", 0.5015, 0.8338, 0.0543], ["Si", 0.5009, 0.3339, 0.0542], ["Si", 0.6663, 0.6672, 0.0548], ["Si", 0.8335, 0.0001, 0.0554], ["Si", 0.6665, 0.1675, 0.0553], ["Si", 0.8329, 0.4992, 0.0546], ["Si", 0.0011, 0.8341, 0.0546], ["Si", 0.0009, 0.3336, 0.0544], ["C", 0.1667, 0.5, 0.0687], ["C", 0.3333, 0.8333, 0.0687], ["C", 0.1667, 1.0, 0.0687], ["C", 0.3333, 0.3333, 0.0687], ["C", 0.5, 0.6667, 0.0687], ["C", 0.5, 0.1667, 0.0687], ["C", 0.6667, 0.5, 0.0687], ["C", 0.8333, 0.8333, 0.0687], ["C", 0.6667, 1.0, 0.0687], ["C", 0.8333, 0.3333, 0.0687], ["C", 0.0, 0.6667, 0.0687], ["C", 0.0, 0.1667, 0.0687], ["Si", 0.1667, 0.5, 0.1102], ["Si", 0.3333, 0.8333, 0.1102], ["Si", 0.1667, 1.0, 0.1102], ["Si", 0.3333, 0.3333, 0.1102], ["Si", 0.5, 0.6667, 0.1102], ["Si", 0.5, 0.1667, 0.1102], ["Si", 0.6667, 0.5, 0.1102], ["Si", 0.8333, 0.8333, 0.1102], ["Si", 0.6667, 1.0, 0.1102], ["Si", 0.8333, 0.3333, 0.1102], ["Si", 0.0, 0.6667, 0.1102], ["Si", 0.0, 0.1667, 0.1102], ["C", 0.1667, 0.6667, 0.124], ["C", 0.3333, 0.0, 0.124], ["C", 0.1667, 0.1667, 0.124], ["C", 0.3333, 0.5, 0.124], ["C", 0.5, 0.8333, 0.124], ["C", 0.5, 0.3333, 0.124], ["C", 0.6667, 0.6667, 0.124], ["C", 0.8333, 0.0, 0.124], ["C", 0.6667, 0.1667, 0.124], ["C", 0.8333, 0.5, 0.124], ["C", 0.0, 0.8333, 0.124], ["C", 0.0, 0.3333, 0.124], ["Si", 0.1667, 0.6667, 0.1653], ["Si", 0.3333, 0.0, 0.1653], ["Si", 0.1667, 0.1667, 0.1653], ["Si", 0.3333, 0.5, 0.1653], ["Si", 0.5, 0.8333, 0.1653], ["Si", 0.5, 0.3333, 0.1653], ["Si", 0.6667, 0.6667, 0.1653], ["Si", 0.8333, 0.0, 0.1653], ["Si", 0.6667, 0.1667, 0.1653], ["Si", 0.8333, 0.5, 0.1653], ["Si", 0.0, 0.8333, 0.1653], ["Si", 0.0, 0.3333, 0.1653], ["C", 1.0, 0.5, 0.1789], ["C", 0.1667, 0.8333, 0.1789], ["C", 0.0, 0.0, 0.1789], ["C", 0.1667, 0.3333, 0.1789], ["C", 0.3333, 0.6667, 0.1789], ["C", 0.3333, 0.1667, 0.1789], ["C", 0.5, 0.5, 0.1789], ["C", 0.6667, 0.8333, 0.1789], ["C", 0.5, 1.0, 0.1789], ["C", 0.6667, 0.3333, 0.1789], ["C", 0.8333, 0.6667, 0.1789], ["C", 0.8333, 0.1667, 0.1789], ["Si", 1.0, 0.5, 0.2204], ["Si", 0.1667, 0.8333, 0.2204], ["Si", 0.0, 0.0, 0.2204], ["Si", 0.1667, 0.3333, 0.2204], ["Si", 0.3333, 0.6667, 0.2204], ["Si", 0.3333, 0.1667, 0.2204], ["Si", 0.5, 0.5, 0.2204], ["Si", 0.6667, 0.8333, 0.2204], ["Si", 0.5, 1.0, 0.2204], ["Si", 0.6667, 0.3333, 0.2204], ["Si", 0.8333, 0.6667, 0.2204], ["Si", 0.8333, 0.1667, 0.2204], ["C", 0.1667, 0.6667, 0.2342], ["C", 0.3333, 0.0, 0.2342], ["C", 0.1667, 0.1667, 0.2342], ["C", 0.3333, 0.5, 0.2342], ["C", 0.5, 0.8333, 0.2342], ["C", 0.5, 0.3333, 0.2342], ["C", 0.6667, 0.6667, 0.2342], ["C", 0.8333, 0.0, 0.2342], ["C", 0.6667, 0.1667, 0.2342], ["C", 0.8333, 0.5, 0.2342], ["C", 0.0, 0.8333, 0.2342], ["C", 0.0, 0.3333, 0.2342], ["H", 0.1667, 0.6667, 0.2576], ["H", 0.3333, 0.0, 0.2576], ["H", 0.1667, 0.1667, 0.2576], ["H", 0.3333, 0.5, 0.2576], ["H", 0.5, 0.8333, 0.2576], ["H", 0.5, 0.3333, 0.2576], ["H", 0.6667, 0.6667, 0.2576], ["H", 0.8333, 0.0, 0.2576], ["H", 0.6667, 0.1667, 0.2576], ["H", 0.8333, 0.5, 0.2576], ["H", 0.0, 0.8333, 0.2576], ["H", 0.0, 0.3333, 0.2576], ["Sr", 0.8558, 0.8458, 0.6727], ["Be", 0.2319, 0.9803, 0.7144], ["O", 0.8142, 0.9331, 0.8222], ["Be", 0.642, 0.9785, 0.8854], ["Be", 0.5146, 0.8553, 0.6501], ["O", 0.2895, 0.295, 0.6803], ["O", 0.0229, 0.8763, 0.7984], ["Be", 0.1622, 0.9943, 0.65], ["O", 0.9015, 0.102, 0.9199], ["O", 0.2843, 0.7701, 0.8233], ["O", 0.5821, 0.5598, 0.8878], ["O", 0.6496, 0.0936, 0.9165], ["Be", 0.6983, 0.73, 0.8928], ["O", 0.1643, 0.9539, 0.7476], ["O", 0.716, 0.2373, 0.6996], ["Be", 0.9486, 0.1068, 0.738], ["Be", 0.9824, 0.4196, 0.8755], ["Be", 0.2244, 0.7442, 0.6508], ["Be", 0.9585, 0.3668, 0.8223], ["O", 0.9363, 0.1139, 0.7732], ["O", 0.3265, 0.6491, 0.7248], ["Be", 0.011, 0.9114, 0.8667], ["Be", 0.9635, 0.2794, 0.7678], ["O", 0.8428, 0.9657, 0.7192], ["O", 0.6416, 0.8277, 0.6371], ["O", 0.6099, 0.7373, 0.7385], ["Be", 0.6495, 0.138, 0.9508], ["O", 0.8359, 0.6545, 0.635], ["Be", 0.219, 0.5859, 0.7514], ["Be", 0.8219, 0.1827, 0.913], ["Sr", 0.2362, 0.787, 0.873], ["Be", 0.7802, 0.8218, 0.7372], ["O", 0.889, 0.2409, 0.7345], ["Be", 0.7711, 0.2663, 0.8712], ["O", 0.636, 0.1779, 0.7626], ["Sr", 0.714, 0.5011, 0.8485], ["O", 0.8155, 0.7535, 0.9146], ["Be", 0.24, 0.131, 0.7502], ["O", 0.7562, 0.1087, 0.8624], ["O", 0.5067, 0.9879, 0.6345], ["O", 0.1792, 0.6969, 0.7646], ["Be", 0.4152, 0.3408, 0.7038], ["Be", 0.911, 0.8569, 0.8216], ["Be", 0.2376, 0.0558, 0.9001], ["Be", 0.0184, 0.5429, 0.6832], ["Be", 0.8211, 0.9907, 0.8572], ["Be", 0.5564, 0.0376, 0.7844], ["O", 0.7949, 0.1376, 0.9656], ["O", 0.7272, 0.8581, 0.9625], ["Sr", 0.8956, 0.5597, 0.9279], ["O", 0.6063, 0.2321, 0.8723], ["Be", 0.5958, 0.1009, 0.8494], ["O", 0.176, 0.9702, 0.8717], ["Be", 0.2142, 0.5542, 0.9076], ["Be", 0.7368, 0.4167, 0.7014], ["O", 0.3071, 0.1407, 0.9642], ["Be", 0.3254, 0.7714, 0.7024], ["O", 0.3117, 0.1555, 0.6351], ["O", 0.5736, 0.3967, 0.688], ["O", 0.9759, 0.487, 0.6339], ["O", 0.0067, 0.3851, 0.6824], ["O", 0.8857, 0.3307, 0.7919], ["Sr", 0.2931, 0.4042, 0.8006], ["O", 0.6425, 0.9296, 0.781], ["Sr", 0.915, 0.5861, 0.7749], ["Be", 0.5694, 0.7725, 0.7692], ["Be", 0.7836, 0.7612, 0.9462], ["O", 0.7732, 0.4327, 0.7351], ["O", 0.1794, 0.3357, 0.6341], ["O", 0.3721, 0.5347, 0.8529], ["O", 0.8734, 0.7715, 0.7509], ["O", 0.6738, 0.3698, 0.6362], ["Be", 0.8097, 0.0061, 0.7927], ["O", 0.1697, 0.1382, 0.9157], ["Be", 0.1887, 0.6767, 0.9528], ["O", 0.8763, 0.337, 0.9003], ["O", 0.47, 0.8369, 0.6822], ["Sr", 0.4839, 0.1167, 0.6755], ["Be", 0.2008, 0.1567, 0.7001], ["O", 0.3765, 0.0634, 0.9149], ["Be", 0.7499, 0.2753, 0.7387], ["O", 0.9058, 0.7701, 0.8496], ["O", 0.2108, 0.8428, 0.9639], ["O", 0.3844, 0.4403, 0.7288], ["Be", 0.8581, 0.0355, 0.9512], ["Be", 0.8442, 0.5197, 0.6477], ["Be", 0.4418, 0.6092, 0.7392], ["O", 0.1456, 0.4148, 0.7579], ["O", 0.0317, 0.542, 0.9655], ["O", 0.1068, 0.387, 0.8276], ["O", 0.3268, 0.6951, 0.6343], ["O", 0.4937, 0.0265, 0.9648], ["O", 0.67, 0.3108, 0.9608], ["Be", 0.9601, 0.3405, 0.65], ["Be", 0.3446, 0.0095, 0.9498], ["O", 0.8835, 0.3987, 0.8491], ["Be", 0.2914, 0.2916, 0.647], ["O", 0.3038, 0.2066, 0.7793], ["O", 0.4841, 0.5121, 0.9632], ["Sr", 0.6194, 0.9789, 0.7252], ["O", 0.868, 0.5315, 0.6813], ["Be", 0.4295, 0.5394, 0.8847], ["O", 0.8573, 0.1952, 0.6363], ["Sr", 0.5238, 0.7902, 0.832], ["Sr", 0.2767, 0.0198, 0.8147], ["O", 0.4751, 0.4593, 0.6368], ["O", 0.1786, 0.8495, 0.6357], ["O", 0.688, 0.4114, 0.8007], ["O", 0.3894, 0.9301, 0.7762], ["O", 0.6774, 0.8544, 0.8777], ["O", 0.972, 0.0315, 0.8707], ["Sr", 0.5423, 0.3575, 0.7587], ["O", 0.4935, 0.9621, 0.8714], ["Be", 0.0162, 0.0938, 0.9015], ["O", 0.1241, 0.1831, 0.7288], ["O", 0.1742, 0.6759, 0.6809], ["O", 0.4304, 0.6387, 0.778], ["Sr", 0.3033, 0.5298, 0.6762], ["O", 0.0238, 0.992, 0.6353], ["O", 0.5897, 0.117, 0.8156], ["O", 0.3494, 0.1747, 0.7198], ["Sr", 0.4841, 0.3445, 0.9274], ["Be", 0.2898, 0.7755, 0.7909], ["Be", 0.7067, 0.2718, 0.7959], ["Be", 0.88, 0.2835, 0.7028], ["O", 0.1421, 0.513, 0.8771], ["O", 0.3347, 0.5164, 0.9141], ["Be", 0.1646, 0.1638, 0.9503], ["Be", 0.5197, 0.0914, 0.8959], ["Be", 0.5794, 0.4219, 0.6545], ["Be", 0.34, 0.5104, 0.9498], ["Be", 0.0151, 0.8831, 0.7653], ["O", 0.3251, 0.9051, 0.7174], ["O", 0.2012, 0.3321, 0.963], ["O", 0.0079, 0.0432, 0.9652], ["O", 0.3145, 0.6391, 0.9648], ["Be", 0.209, 0.4788, 0.8513], ["O", 0.8235, 0.6663, 0.9652], ["Be", 0.2144, 0.3476, 0.7377], ["O", 0.1555, 0.9995, 0.685], ["O", 0.1725, 0.6614, 0.9196], ["Be", 0.2709, 0.8722, 0.7509]]}, "structure_after_r2scan": {"lattice_angstrom": [[9.228, 5.328, 0.0], [-9.228, 5.328, 0.0], [0.0, 0.0, 45.706]], "sites_fractional": [["Si", 0.9941, 0.4958, 0.5979], ["Si", 0.1655, 0.8337, 0.5989], ["Si", 0.0003, 0.9979, 0.6], ["Si", 0.1654, 0.3326, 0.5985], ["Si", 0.3307, 0.6697, 0.5983], ["Si", 0.3279, 0.1622, 0.5989], ["Si", 0.4978, 0.4978, 0.6012], ["Si", 0.6606, 0.831, 0.6011], ["Si", 0.5007, 0.9984, 0.5995], ["Si", 0.6646, 0.3362, 0.5999], ["Si", 0.8331, 0.6653, 0.5996], ["Si", 0.8346, 0.1678, 0.6011], ["C", 0.1618, 0.6652, 0.5857], ["C", 0.3332, 0.9992, 0.5859], ["C", 0.1641, 0.1652, 0.5852], ["C", 0.3336, 0.5018, 0.5866], ["C", 0.4987, 0.8329, 0.5849], ["C", 0.4959, 0.3308, 0.5865], ["C", 0.6648, 0.6656, 0.5873], ["C", 0.8315, 0.9981, 0.5878], ["C", 0.6668, 0.1688, 0.5872], ["C", 0.8302, 0.4988, 0.5849], ["C", 0.999, 0.8322, 0.5857], ["C", 0.9997, 0.3327, 0.5852], ["Si", 0.1655, 0.6664, 0.5442], ["Si", 0.3334, 1.0, 0.5445], ["Si", 0.1659, 0.1661, 0.5443], ["Si", 0.3341, 0.5007, 0.5448], ["Si", 0.5002, 0.8332, 0.5442], ["Si", 0.4992, 0.3328, 0.5448], ["Si", 0.666, 0.6664, 0.5452], ["Si", 0.8329, 0.9995, 0.5454], ["Si", 0.6669, 0.1673, 0.5452], ["Si", 0.8325, 0.4996, 0.5441], ["Si", 0.9997, 0.833, 0.5445], ["Si", 0.9998, 0.3329, 0.5443], ["C", 0.1667, 0.5, 0.5308], ["C", 0.3333, 0.8333, 0.5308], ["C", 0.1667, 1.0, 0.5308], ["C", 0.3333, 0.3333, 0.5308], ["C", 0.5, 0.6667, 0.5308], ["C", 0.5, 0.1667, 0.5308], ["C", 0.6667, 0.5, 0.5308], ["C", 0.8333, 0.8333, 0.5308], ["C", 0.6667, 1.0, 0.5308], ["C", 0.8333, 0.3333, 0.5308], ["C", 0.0, 0.6667, 0.5308], ["C", 0.0, 0.1667, 0.5308], ["Si", 0.1667, 0.5, 0.4894], ["Si", 0.3333, 0.8333, 0.4894], ["Si", 0.1667, 1.0, 0.4894], ["Si", 0.3333, 0.3333, 0.4894], ["Si", 0.5, 0.6667, 0.4894], ["Si", 0.5, 0.1667, 0.4894], ["Si", 0.6667, 0.5, 0.4894], ["Si", 0.8333, 0.8333, 0.4894], ["Si", 0.6667, 1.0, 0.4894], ["Si", 0.8333, 0.3333, 0.4894], ["Si", 0.0, 0.6667, 0.4894], ["Si", 0.0, 0.1667, 0.4894], ["C", 0.1667, 0.6667, 0.4756], ["C", 0.3333, 0.0, 0.4756], ["C", 0.1667, 0.1667, 0.4756], ["C", 0.3333, 0.5, 0.4756], ["C", 0.5, 0.8333, 0.4756], ["C", 0.5, 0.3333, 0.4756], ["C", 0.6667, 0.6667, 0.4756], ["C", 0.8333, 0.0, 0.4756], ["C", 0.6667, 0.1667, 0.4756], ["C", 0.8333, 0.5, 0.4756], ["C", 0.0, 0.8333, 0.4756], ["C", 0.0, 0.3333, 0.4756], ["Si", 0.1667, 0.6667, 0.4343], ["Si", 0.3333, 0.0, 0.4343], ["Si", 0.1667, 0.1667, 0.4343], ["Si", 0.3333, 0.5, 0.4343], ["Si", 0.5, 0.8333, 0.4343], ["Si", 0.5, 0.3333, 0.4343], ["Si", 0.6667, 0.6667, 0.4343], ["Si", 0.8333, 0.0, 0.4343], ["Si", 0.6667, 0.1667, 0.4343], ["Si", 0.8333, 0.5, 0.4343], ["Si", 0.0, 0.8333, 0.4343], ["Si", 0.0, 0.3333, 0.4343], ["C", 1.0, 0.5, 0.4207], ["C", 0.1667, 0.8333, 0.4207], ["C", 0.0, 0.0, 0.4207], ["C", 0.1667, 0.3333, 0.4207], ["C", 0.3333, 0.6667, 0.4207], ["C", 0.3333, 0.1667, 0.4207], ["C", 0.5, 0.5, 0.4207], ["C", 0.6667, 0.8333, 0.4207], ["C", 0.5, 1.0, 0.4207], ["C", 0.6667, 0.3333, 0.4207], ["C", 0.8333, 0.6667, 0.4207], ["C", 0.8333, 0.1667, 0.4207], ["Si", 1.0, 0.5, 0.3792], ["Si", 0.1667, 0.8333, 0.3792], ["Si", 0.0, 0.0, 0.3792], ["Si", 0.1667, 0.3333, 0.3792], ["Si", 0.3333, 0.6667, 0.3792], ["Si", 0.3333, 0.1667, 0.3792], ["Si", 0.5, 0.5, 0.3792], ["Si", 0.6667, 0.8333, 0.3792], ["Si", 0.5, 1.0, 0.3792], ["Si", 0.6667, 0.3333, 0.3792], ["Si", 0.8333, 0.6667, 0.3792], ["Si", 0.8333, 0.1667, 0.3792], ["C", 0.1667, 0.6667, 0.3654], ["C", 0.3333, 0.0, 0.3654], ["C", 0.1667, 0.1667, 0.3654], ["C", 0.3333, 0.5, 0.3654], ["C", 0.5, 0.8333, 0.3654], ["C", 0.5, 0.3333, 0.3654], ["C", 0.6667, 0.6667, 0.3654], ["C", 0.8333, 0.0, 0.3654], ["C", 0.6667, 0.1667, 0.3654], ["C", 0.8333, 0.5, 0.3654], ["C", 0.0, 0.8333, 0.3654], ["C", 0.0, 0.3333, 0.3654], ["H", 0.1667, 0.6667, 0.342], ["H", 0.3333, 0.0, 0.342], ["H", 0.1667, 0.1667, 0.342], ["H", 0.3333, 0.5, 0.342], ["H", 0.5, 0.8333, 0.342], ["H", 0.5, 0.3333, 0.342], ["H", 0.6667, 0.6667, 0.342], ["H", 0.8333, 0.0, 0.342], ["H", 0.6667, 0.1667, 0.342], ["H", 0.8333, 0.5, 0.342], ["H", 0.0, 0.8333, 0.342], ["H", 0.0, 0.3333, 0.342], ["Si", 0.0049, 0.5052, 0.0002], ["Si", 0.1731, 0.8339, 0.9998], ["Si", 0.002, 0.0057, 0.001], ["Si", 0.1718, 0.3324, 0.999], ["Si", 0.333, 0.6623, 0.0006], ["Si", 0.3295, 0.1622, 0.0006], ["Si", 0.4991, 0.5024, 0.9991], ["Si", 0.677, 0.8362, 0.9985], ["Si", 0.4981, 0.0014, 0.0009], ["Si", 0.6678, 0.3296, 0.9975], ["Si", 0.8326, 0.6649, 0.0005], ["Si", 0.8279, 0.1637, 0.001], ["C", 0.1707, 0.6687, 0.0149], ["C", 0.3334, 0.9999, 0.0149], ["C", 0.1685, 0.1677, 0.0148], ["C", 0.3337, 0.4985, 0.0145], ["C", 0.5039, 0.8336, 0.0113], ["C", 0.5009, 0.3332, 0.0113], ["C", 0.6667, 0.6668, 0.0136], ["C", 0.8347, 0.0013, 0.0148], ["C", 0.6651, 0.1669, 0.0145], ["C", 0.8329, 0.4975, 0.013], ["C", 0.003, 0.835, 0.0122], ["C", 0.0012, 0.3327, 0.0117], ["Si", 0.1674, 0.6672, 0.0554], ["Si", 0.333, 0.9998, 0.0555], ["Si", 0.167, 0.1671, 0.0555], ["Si", 0.3331, 0.4993, 0.0552], ["Si", 0.5011, 0.8333, 0.0543], ["Si", 0.5005, 0.3334, 0.0541], ["Si", 0.6661, 0.6667, 0.0548], ["Si", 0.8332, 0.9999, 0.0554], ["Si", 0.6663, 0.1672, 0.0553], ["Si", 0.8325, 0.4988, 0.0546], ["Si", 0.0009, 0.8338, 0.0545], ["Si", 0.0005, 0.3331, 0.0543], ["C", 0.1667, 0.5, 0.0687], ["C", 0.3333, 0.8333, 0.0687], ["C", 0.1667, 1.0, 0.0687], ["C", 0.3333, 0.3333, 0.0687], ["C", 0.5, 0.6667, 0.0687], ["C", 0.5, 0.1667, 0.0687], ["C", 0.6667, 0.5, 0.0687], ["C", 0.8333, 0.8333, 0.0687], ["C", 0.6667, 1.0, 0.0687], ["C", 0.8333, 0.3333, 0.0687], ["C", 0.0, 0.6667, 0.0687], ["C", 0.0, 0.1667, 0.0687], ["Si", 0.1667, 0.5, 0.1102], ["Si", 0.3333, 0.8333, 0.1102], ["Si", 0.1667, 1.0, 0.1102], ["Si", 0.3333, 0.3333, 0.1102], ["Si", 0.5, 0.6667, 0.1102], ["Si", 0.5, 0.1667, 0.1102], ["Si", 0.6667, 0.5, 0.1102], ["Si", 0.8333, 0.8333, 0.1102], ["Si", 0.6667, 1.0, 0.1102], ["Si", 0.8333, 0.3333, 0.1102], ["Si", 0.0, 0.6667, 0.1102], ["Si", 0.0, 0.1667, 0.1102], ["C", 0.1667, 0.6667, 0.124], ["C", 0.3333, 0.0, 0.124], ["C", 0.1667, 0.1667, 0.124], ["C", 0.3333, 0.5, 0.124], ["C", 0.5, 0.8333, 0.124], ["C", 0.5, 0.3333, 0.124], ["C", 0.6667, 0.6667, 0.124], ["C", 0.8333, 0.0, 0.124], ["C", 0.6667, 0.1667, 0.124], ["C", 0.8333, 0.5, 0.124], ["C", 0.0, 0.8333, 0.124], ["C", 0.0, 0.3333, 0.124], ["Si", 0.1667, 0.6667, 0.1653], ["Si", 0.3333, 0.0, 0.1653], ["Si", 0.1667, 0.1667, 0.1653], ["Si", 0.3333, 0.5, 0.1653], ["Si", 0.5, 0.8333, 0.1653], ["Si", 0.5, 0.3333, 0.1653], ["Si", 0.6667, 0.6667, 0.1653], ["Si", 0.8333, 0.0, 0.1653], ["Si", 0.6667, 0.1667, 0.1653], ["Si", 0.8333, 0.5, 0.1653], ["Si", 0.0, 0.8333, 0.1653], ["Si", 0.0, 0.3333, 0.1653], ["C", 1.0, 0.5, 0.1789], ["C", 0.1667, 0.8333, 0.1789], ["C", 0.0, 0.0, 0.1789], ["C", 0.1667, 0.3333, 0.1789], ["C", 0.3333, 0.6667, 0.1789], ["C", 0.3333, 0.1667, 0.1789], ["C", 0.5, 0.5, 0.1789], ["C", 0.6667, 0.8333, 0.1789], ["C", 0.5, 1.0, 0.1789], ["C", 0.6667, 0.3333, 0.1789], ["C", 0.8333, 0.6667, 0.1789], ["C", 0.8333, 0.1667, 0.1789], ["Si", 1.0, 0.5, 0.2204], ["Si", 0.1667, 0.8333, 0.2204], ["Si", 0.0, 0.0, 0.2204], ["Si", 0.1667, 0.3333, 0.2204], ["Si", 0.3333, 0.6667, 0.2204], ["Si", 0.3333, 0.1667, 0.2204], ["Si", 0.5, 0.5, 0.2204], ["Si", 0.6667, 0.8333, 0.2204], ["Si", 0.5, 1.0, 0.2204], ["Si", 0.6667, 0.3333, 0.2204], ["Si", 0.8333, 0.6667, 0.2204], ["Si", 0.8333, 0.1667, 0.2204], ["C", 0.1667, 0.6667, 0.2342], ["C", 0.3333, 0.0, 0.2342], ["C", 0.1667, 0.1667, 0.2342], ["C", 0.3333, 0.5, 0.2342], ["C", 0.5, 0.8333, 0.2342], ["C", 0.5, 0.3333, 0.2342], ["C", 0.6667, 0.6667, 0.2342], ["C", 0.8333, 0.0, 0.2342], ["C", 0.6667, 0.1667, 0.2342], ["C", 0.8333, 0.5, 0.2342], ["C", 0.0, 0.8333, 0.2342], ["C", 0.0, 0.3333, 0.2342], ["H", 0.1667, 0.6667, 0.2576], ["H", 0.3333, 0.0, 0.2576], ["H", 0.1667, 0.1667, 0.2576], ["H", 0.3333, 0.5, 0.2576], ["H", 0.5, 0.8333, 0.2576], ["H", 0.5, 0.3333, 0.2576], ["H", 0.6667, 0.6667, 0.2576], ["H", 0.8333, 0.0, 0.2576], ["H", 0.6667, 0.1667, 0.2576], ["H", 0.8333, 0.5, 0.2576], ["H", 0.0, 0.8333, 0.2576], ["H", 0.0, 0.3333, 0.2576], ["Sr", 0.8373, 0.8358, 0.6712], ["Be", 0.2189, 0.961, 0.7144], ["O", 0.8031, 0.9153, 0.8226], ["Be", 0.6295, 0.9622, 0.8854], ["Be", 0.5077, 0.8486, 0.6496], ["O", 0.2679, 0.2755, 0.681], ["O", 0.0147, 0.8596, 0.7992], ["Be", 0.1481, 0.9726, 0.6505], ["O", 0.8953, 0.093, 0.92], ["O", 0.273, 0.7478, 0.8226], ["O", 0.5763, 0.5463, 0.8885], ["O", 0.6406, 0.0807, 0.9167], ["Be", 0.6914, 0.718, 0.8928], ["O", 0.1506, 0.9346, 0.7477], ["O", 0.7044, 0.2221, 0.6998], ["Be", 0.9356, 0.0874, 0.7383], ["Be", 0.9726, 0.4032, 0.8758], ["Be", 0.2166, 0.7317, 0.6504], ["Be", 0.9461, 0.3449, 0.8229], ["O", 0.9233, 0.0955, 0.7733], ["O", 0.3143, 0.631, 0.7244], ["Be", 0.998, 0.8939, 0.8679], ["Be", 0.9479, 0.2591, 0.7679], ["O", 0.8315, 0.9484, 0.7191], ["O", 0.6382, 0.8256, 0.6368], ["O", 0.5971, 0.7202, 0.7375], ["Be", 0.6446, 0.1309, 0.9509], ["O", 0.8379, 0.6524, 0.6352], ["Be", 0.201, 0.566, 0.7499], ["Be", 0.8126, 0.1703, 0.9132], ["Sr", 0.2218, 0.7683, 0.8722], ["Be", 0.7679, 0.8036, 0.7368], ["O", 0.8758, 0.2232, 0.7345], ["Be", 0.7604, 0.2506, 0.8711], ["O", 0.6238, 0.1593, 0.7626], ["Sr", 0.7011, 0.4805, 0.8491], ["O", 0.8106, 0.7477, 0.9147], ["Be", 0.2255, 0.112, 0.7503], ["O", 0.7445, 0.0925, 0.8625], ["O", 0.5014, 0.9831, 0.6348], ["O", 0.1658, 0.6784, 0.764], ["Be", 0.4002, 0.3232, 0.7038], ["Be", 0.9013, 0.8399, 0.8224], ["Be", 0.2292, 0.0436, 0.9009], ["Be", 0.0099, 0.5279, 0.6827], ["Be", 0.8099, 0.9749, 0.8573], ["Be", 0.5447, 0.0177, 0.7842], ["O", 0.79, 0.1316, 0.9656], ["O", 0.7248, 0.8536, 0.9628], ["Sr", 0.89, 0.5531, 0.9281], ["O", 0.5956, 0.2165, 0.8719], ["Be", 0.5846, 0.0836, 0.8495], ["O", 0.1634, 0.9526, 0.8732], ["Be", 0.2084, 0.543, 0.908], ["Be", 0.7277, 0.4018, 0.7015], ["O", 0.3017, 0.1343, 0.9645], ["Be", 0.3134, 0.754, 0.702], ["O", 0.3037, 0.1483, 0.6355], ["O", 0.5588, 0.3807, 0.688], ["O", 0.9722, 0.4798, 0.6342], ["O", 0.9966, 0.3703, 0.6827], ["O", 0.8729, 0.3102, 0.7925], ["Sr", 0.2767, 0.3845, 0.8004], ["O", 0.6308, 0.9103, 0.7809], ["Sr", 0.9013, 0.5665, 0.7759], ["Be", 0.5612, 0.7539, 0.7689], ["Be", 0.7792, 0.7557, 0.9464], ["O", 0.7613, 0.4156, 0.7354], ["O", 0.1692, 0.3269, 0.6344], ["O", 0.3629, 0.5152, 0.8533], ["O", 0.8573, 0.7547, 0.7528], ["O", 0.67, 0.3661, 0.6364], ["Be", 0.7978, 0.9867, 0.7928], ["O", 0.1622, 0.1287, 0.9158], ["Be", 0.1849, 0.6708, 0.9527], ["O", 0.8643, 0.3235, 0.9004], ["O", 0.4609, 0.8223, 0.6819], ["Sr", 0.4724, 0.1066, 0.6755], ["Be", 0.1865, 0.137, 0.701], ["O", 0.3698, 0.0545, 0.9154], ["Be", 0.7371, 0.2574, 0.7384], ["O", 0.8948, 0.7529, 0.8504], ["O", 0.2083, 0.8377, 0.964], ["O", 0.3705, 0.4215, 0.7289], ["Be", 0.8536, 0.0292, 0.9516], ["Be", 0.8382, 0.5122, 0.6478], ["Be", 0.4288, 0.5903, 0.7395], ["O", 0.1318, 0.3976, 0.7576], ["O", 0.0284, 0.5392, 0.9656], ["O", 0.0922, 0.3611, 0.8293], ["O", 0.3241, 0.6904, 0.634], ["O", 0.4902, 0.0232, 0.9652], ["O", 0.6676, 0.3075, 0.961], ["Be", 0.9561, 0.3317, 0.6499], ["Be", 0.3398, 0.0026, 0.9503], ["O", 0.8737, 0.3824, 0.8493], ["Be", 0.2409, 0.246, 0.6487], ["O", 0.2913, 0.1873, 0.7794], ["O", 0.4834, 0.5103, 0.9634], ["Sr", 0.6058, 0.9603, 0.7251], ["O", 0.8585, 0.5171, 0.6815], ["Be", 0.4236, 0.5268, 0.8852], ["O", 0.8534, 0.1867, 0.6362], ["Sr", 0.5114, 0.7712, 0.8316], ["Sr", 0.2696, 0.0048, 0.8145], ["O", 0.4913, 0.48, 0.6374], ["O", 0.1735, 0.8413, 0.6359], ["O", 0.6724, 0.3891, 0.8011], ["O", 0.3771, 0.9106, 0.7758], ["O", 0.6644, 0.8381, 0.8779], ["O", 0.9601, 0.0154, 0.8712], ["Sr", 0.5301, 0.3394, 0.7586], ["O", 0.4811, 0.9468, 0.8717], ["Be", 0.0084, 0.0824, 0.9016], ["O", 0.111, 0.1635, 0.7296], ["O", 0.1663, 0.6606, 0.6803], ["O", 0.4248, 0.6185, 0.7778], ["Sr", 0.312, 0.5242, 0.6744], ["O", 0.0198, 0.9887, 0.6357], ["O", 0.5766, 0.0958, 0.8156], ["O", 0.3357, 0.1567, 0.7198], ["Sr", 0.4768, 0.336, 0.9285], ["Be", 0.277, 0.7562, 0.7903], ["Be", 0.6935, 0.2512, 0.7959], ["Be", 0.8692, 0.2675, 0.7027], ["O", 0.133, 0.4942, 0.878], ["O", 0.3322, 0.5099, 0.9145], ["Be", 0.1592, 0.1578, 0.9505], ["Be", 0.5091, 0.0775, 0.8962], ["Be", 0.5726, 0.4167, 0.6546], ["Be", 0.3392, 0.5076, 0.9502], ["Be", 0.0025, 0.8646, 0.7661], ["O", 0.3132, 0.8873, 0.7173], ["O", 0.2003, 0.3283, 0.9631], ["O", 0.0044, 0.0405, 0.9655], ["O", 0.3114, 0.635, 0.9649], ["Be", 0.1983, 0.4557, 0.8524], ["O", 0.8209, 0.6621, 0.9653], ["Be", 0.2002, 0.33, 0.7374], ["O", 0.1433, 0.9819, 0.6852], ["O", 0.1681, 0.6524, 0.9194], ["Be", 0.2574, 0.8527, 0.7506]]}, "definitions": "The barrier for holes is the channel's valence edge less the insulator's, and that for electrons is the insulator's conduction edge less the channel's. By our own rule, the glass's valence edge passes over one filled level for every 20 anions, which in oxides usually puts it 0.2 to 0.7 eV under the highest, and with nitrogen can put it further. Its conduction edge passes over up to as many empty levels that are spread over fewer than ten atoms.", "run_times": ["r²SCAN and HSE06 on the channel's crystal (8 atoms): 8 s on 16 vCPUs (Intel Xeon).", "melt, quench and vibrations of the glass with PET-MAD, 6 runs (140 atoms): 1,829 to 1,855 s each on 4 vCPUs (Intel Xeon).", "r²SCAN relaxation of the glass in the DFT code, 6 runs (140 atoms): 88 to 543 s each on 16 vCPUs (AMD EPYC, Intel Xeon).", "levels of the glass in the DFT code, once with HSE06 and twice with dielectric-dependent PBE0, 6 runs (140 atoms): 239 to 446 s each on 16 vCPUs (AMD EPYC, Intel Xeon).", "melt and quench of the insulator on the channel with PET-MAD, 10 runs (310 atoms): 665 to 1,106 s each on 16 vCPUs (AMD EPYC, Intel Xeon).", "r²SCAN relaxation of the stack in the DFT code, 10 runs (406 atoms): 193 to 436 s each on 16 vCPUs (AMD EPYC, Intel Xeon)."]}